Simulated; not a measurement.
{"formula": "ErCu3Fe4O12", "space_group": "Im-3", "property": "magnetic ground state among collinear orders", "method": {"name": "r²SCAN+U (U = 2.5 eV on Fe)", "program": "our DFT code", "known_error": "On oxides and halides with a U in our tests, it told rightly whether a magnet has a net moment or is an antiferromagnet in 158 of 184, missed measured ordered moments by 0.3 μB on average, and gave an order to 10 of 11 that really have none. Its competing phases and elements may have used one too. Put on one zero, their energies agreed within 0.13 meV per atom in nine of ten, but about one magnetic run in fifty ended in another state."}, "notes": ["The moments are spins alone, and a site's is that within a sphere whose radius is about 0.4 of its atom's shortest bond.", "The measured crystal that matches it was made under high pressure, and may be only metastable at normal pressure.", "Er is calculated as trivalent, with its 4f electrons held in the core, so their moment and levels are left out. Its PAW file is pslibrary's, regenerated with an added f projector that was set by agreement with VASP.", "r²SCAN binds monovalent Cu in oxides too weakly against divalent Cu and the metal, by about 0.1 eV for each Cu atom in our test against measurement. So it makes Cu₂O unstable against CuO and Cu, though the real one is stable.", "In our tests on oxides, the gap in r²SCAN with a U missed measured ones by 0.5 eV on average, and was about as often too wide as too narrow."], "caution": "Some of these results are doubtful; see the notes after them.", "structure": {"cell": {"a": 7.353}, "sites": [["Er", "2a", 0, 0, 0], ["Cu", "6b", 0, 0.5, 0.5], ["Fe", "8c", 0.25, 0.25, 0.25], ["O", "24g", 0, 0.1643, 0.3075]], "relaxed_in": "r²SCAN+U (U = 2.5 eV on Fe)", "starting_structure": "a measured one from the Crystallography Open Database"}, "values": {"magnetic_order_without_4f_moments": "antiferromagnetic", "kind_of_order_is_decided_in_this_method": true, "net_moment_without_4f_moments_μB_per_formula_unit": 0.0, "site_moments_without_4f_moments_μB": {"Fe": [3.9, -3.9]}, "list_of_orders": [{"order": "the ground state's order (spins opposed in all of the Fe–Fe pairs at 3.68 Å and none at 5.20 Å)", "energy_meV_per_magnetic_atom": -199}, {"order": "spins opposed in 2/3 of the Fe–Fe pairs at 3.68 Å and 2/3 at 5.20 Å", "energy_meV_per_magnetic_atom": -139}, {"order": "spins opposed in 1/3 of the Fe–Fe pairs at 3.68 Å and half at 5.20 Å", "energy_meV_per_magnetic_atom": -71}, {"order": "spins opposed in 1/3 of the Fe–Fe pairs at 3.68 Å and 2/3 at 5.20 Å", "energy_meV_per_magnetic_atom": -71}, {"order": "parallel spins", "energy_meV_per_magnetic_atom": 0}]}, "ground_state": {"method": "r²SCAN+U", "program": "our DFT code", "energy_above_hull_meV_per_atom": 33}, "notes_on_the_results": {"notes": ["By their coarse meshes of k-points, the list's energies can be several meV off.", "Spins are opposed in all of the Fe–Fe pairs at 3.68 Å and in none at 5.20 Å. The spins form alternating (111) layers, 2.1 Å apart.", "This is the lowest state found from nine collinear starts. The list's distances and energies, per Fe, are from rougher runs with fewer k-points, on the structure relaxed from parallel spins. With the two compared states relaxed and with the full k-points, this state lies 202 meV per Fe below parallel spins. The list leaves out the state without moments, which lies at +1886. In the list, the state at 0 is a metal."]}}